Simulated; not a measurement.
{"formula": "MgCdO2", "space_group": "R-3m", "property": "spin–orbit splittings at the band edges", "method": {"name": "r²SCAN with spin–orbit coupling", "program": "dft", "known_error": "In our tests on 11 semiconductors with no atom heavier than tellurium, r²SCAN's split-off energies were typically 5% under the measured ones (in Carrier and Wei, arXiv:cond-mat/0403409), while its gaps are usually too narrow, and its spin splittings have had only one test against measurement (Sakano et al., arXiv:1205.3005)."}, "notes": ["The bands, and so the gap, were made self-consistent with spin–orbit coupling, with no atom moved.", "The crystal has an inversion, which with time reversal keeps every level twofold, so no band's spins are split.", "Coordinates of k are in the reciprocal axes of the conventional cell.", "The remaining notes are on the crystal's structure and ground state.", "The gap of an oxide of Zn, Cd, In or tetravalent Sn in r²SCAN is often half the real one."], "values": {"r²SCAN_gap_without_the_coupling_eV": 2.06, "r²SCAN_gap_with_the_coupling_eV": 2.06, "valence_top_at": "near k = (0.19, 0.19, 0)", "conduction_bottom_at": "Γ", "valence_spin_splitting_meV": 0, "valence_spin_splitting_coefficient_α_eV_Å": 0, "conduction_spin_splitting_meV": 0, "conduction_spin_splitting_coefficient_α_eV_Å": 0}, "structure": {"cell": {"a": 3.139, "c": 15.717}, "sites": [["Mg", "3a", 0, 0, 0], ["Cd", "3b", 0, 0, 0.5], ["O", "6c", 0, 0, 0.2604]], "relaxed_in": "r²SCAN", "starting_structure": "a calculated one from the Open Quantum Materials Database"}, "ground_state": {"method": "r²SCAN", "program": "dft", "energy_above_hull_meV_per_atom": 59, "magnetic_order": "none"}, "notes_on_the_results": {"notes": ["Without the coupling, neither edge is a threefold level that lies clear of the other bands, so no split-off energy is given."]}, "run_times": {"this_property": ["r²SCAN+SOC single point with band energies (4 atoms, 256 k-points, with a search for the band edges over many further k-points): 5 s on 4 vCPUs (AMD EPYC)."]}}